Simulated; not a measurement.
{"material": "amorphous Ta₅₁Si₃₅Hf₁₄ oxide", "nominal_atomic_percent": {"Hf": 4.3, "O": 69.28, "Si": 10.75, "Ta": 15.67}, "how_its_cells_were_made": "The learned potential PET-MAD-S 1.6 cooled 6 melts of about 102 atoms (starting temperature 4300 to 4500 K) at 95 to 99 K/ps, with its pressure corrected to DFT's, to 45% of their starting temperature, and then to 300 K in a few ps. VASP, in r²SCAN+rVV10 without spin, then relaxed each glass's atoms and volume at 0 K. Springs kept the hot anions from pairing. So fast a quench leaves more disorder than a real glass has, and the composition may really crystallise or unmix.", "cell": "Number 6 of 6. One cell's values scatter about the glass's.", "atoms_in_the_cell": {"Hf": 4, "O": 70, "Si": 11, "Ta": 16}, "structure": {"method": "A learned potential's quench, last relaxed in r²SCAN+rVV10 by our DFT code.", "cubic_cell_side_angstrom": 11.36, "positions_angstrom": {"Hf": [[5.06, 4.55, 5.71], [1.85, 0.49, 10.46], [8.01, 8.29, 1.39], [7.12, 10.45, 9.57]], "O": [[6.25, 1.94, 8.44], [1.68, 8.12, 7.47], [6.83, 6.66, 0.4], [5.47, 7.19, 9.5], [7.59, 6.88, 2.77], [9.49, 5.59, 7.44], [5.2, 1.02, 5.29], [5.64, 0.63, 2.11], [10.35, 10.81, 4.82], [1.93, 7.13, 3.24], [10.72, 0.78, 7.13], [4.53, 6.14, 1.67], [0.86, 1.96, 9.0], [0.38, 4.68, 0.54], [7.89, 6.3, 9.33], [2.39, 10.4, 9.15], [10.11, 5.01, 9.94], [7.2, 2.35, 3.59], [6.22, 9.08, 1.94], [5.77, 11.0, 10.9], [4.55, 7.78, 3.69], [4.15, 3.15, 7.31], [10.84, 3.39, 7.49], [8.33, 0.48, 10.09], [3.64, 0.13, 6.88], [1.28, 4.7, 9.18], [1.48, 10.54, 0.6], [7.29, 11.07, 5.63], [1.57, 2.1, 6.41], [10.01, 2.59, 10.65], [3.38, 5.64, 5.17], [0.36, 7.2, 9.66], [1.78, 11.03, 4.2], [0.39, 8.61, 4.83], [2.07, 1.64, 2.48], [0.08, 3.55, 3.12], [8.68, 10.3, 7.88], [0.61, 5.65, 6.7], [8.07, 3.75, 8.67], [6.76, 3.97, 1.54], [8.41, 1.91, 1.25], [3.47, 0.54, 0.63], [3.64, 9.86, 2.41], [10.66, 0.73, 1.85], [8.18, 11.18, 3.3], [4.11, 9.12, 6.49], [9.01, 10.28, 0.95], [3.2, 6.38, 8.67], [5.38, 2.18, 11.22], [3.37, 1.65, 9.48], [9.4, 7.1, 0.33], [10.1, 4.37, 5.19], [1.45, 2.53, 0.05], [5.99, 10.42, 7.93], [6.72, 3.58, 6.33], [5.33, 5.81, 7.23], [5.6, 5.21, 3.87], [0.53, 7.53, 1.16], [1.08, 10.47, 6.5], [4.87, 4.58, 9.57], [9.62, 8.59, 2.75], [2.7, 4.51, 2.46], [8.39, 1.71, 6.96], [5.51, 10.12, 4.22], [3.86, 3.08, 4.71], [7.48, 8.68, 10.47], [0.41, 9.83, 2.65], [11.15, 0.24, 10.54], [8.95, 4.12, 2.8], [10.67, 6.1, 3.31]], "Si": [[8.87, 5.13, 8.87], [5.0, 9.15, 2.99], [10.62, 4.77, 6.64], [7.89, 3.03, 2.24], [4.76, 5.97, 8.7], [6.9, 7.17, 10.24], [0.58, 10.23, 4.96], [10.27, 4.57, 3.6], [0.33, 2.0, 7.46], [5.08, 0.7, 0.55], [7.36, 2.79, 7.55]], "Ta": [[5.3, 10.59, 6.23], [2.52, 9.78, 7.42], [4.85, 2.69, 9.47], [6.28, 5.7, 2.13], [2.18, 11.03, 2.21], [0.15, 7.81, 3.08], [9.06, 0.01, 6.52], [1.4, 6.42, 8.27], [0.23, 3.48, 10.2], [11.04, 6.47, 11.28], [3.52, 6.18, 3.42], [1.47, 3.3, 1.91], [9.9, 10.6, 2.64], [3.45, 1.98, 6.09], [9.63, 0.85, 0.02], [6.56, 0.6, 3.78]]}}, "density": {"method": "The volume that VASP's r²SCAN+rVV10 gave after the learned potential's quench.", "known_error": "It was 4% from the measured density (root mean square) in 45 oxide glasses and dense films.", "g_per_cm3": 5.71}, "thermal_conductivity": {"method": "Calculated by the harmonic theory of Allen and Feldman, in r²SCAN+rVV10 without spin, by our plane-wave PAW DFT code. That relaxed the cell's atoms again at its volume, to 0.003 eV/Å, and found its force constants by perturbation theory, at 500 eV and Γ. They were interpolated to 4×4×4 wavevectors, with the long-ranged forces of the Born charges. A mode's diffusivity sums its couplings to the others by the heat flux, and we gave that sum's delta function a Gaussian's standard deviation of 1.2 meV, which is four spacings of the lower half of the modes. The modes have Bose–Einstein statistics, and the structure is frozen at every temperature. Anharmonicity, the long free paths of sound waves, any electrons' heat and a film's interfaces are left out.", "known_error": "It usually reads low, and it failed its check on films. For about 55 bulk oxide glasses at room temperature, it gave a median 0.8 of the measured value, and 0.65 to 1.1 for eight in ten. About a quarter of those were measured as diffusivities, which we multiplied by our own heat capacities. For 19 oxide and nitride films the median was 0.8 too, but that range was 0.5 to 1.6, and it predicted the changes between one laboratory's films no better than assuming none. In–Zn and In–Ga–Zn oxides read 0.45 to 0.75, and no oxide of Hf or Zr could be checked. Other temperatures are nearly unchecked, and the cold values can be much lower still, as Si₃N₄'s was at 100 K.", "at_300_k_w_per_m_k": 0.611, "along_x_y_and_z_at_300_k_w_per_m_k": [0.648, 0.569, 0.615], "by_temperature_w_per_m_k": {"100 K": 0.345, "150 K": 0.447, "200 K": 0.518, "250 K": 0.57, "300 K": 0.611, "400 K": 0.667, "500 K": 0.703, "600 K": 0.726}}, "dielectric_response": {"method": "Perturbation theory in r²SCAN+rVV10 by our DFT code, on a shifted 2×2×2 mesh, with the ions' part from the harmonic modes at Γ. One soft mode can dominate that part in a cell.", "known_error": "These weren't themselves checked against measurements. In 356 oxide cells both constants were a median 2% above those of a method in VASP, whose static constant erred by about 25% against measured oxides. That one was 1.6 to 1.8 times too high for five of nine films with much La or Zr, and only 0.4 to 0.6 of the four highest measured constants, those of Nb₂O₅, SrTa₂O₆, LaLuO₃ and a bismuth borate.", "electronic_dielectric_constant": 3.35, "static_dielectric_constant": 11.5, "mean_born_charges_e": {"Hf": 5.18, "O": -2.15, "Si": 3.82, "Ta": 5.5}}, "run_times": ["r²SCAN+rVV10 relaxation, perturbation theory with a field and Allen–Feldman sums in our DFT code (101 atoms): 618 s on 16 vCPUs (AMD EPYC)."]}